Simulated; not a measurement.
{"formula": "La2CuGaSe5", "space_group": "Cmc2_1", "property": "relaxed structure and formation energy", "method": {"name": "r²SCAN+rVV10", "program": "dft"}, "notes": ["The hull is built from a list of measured and predicted phases of these elements, in the same method. Most of those were relaxed by a learned potential and then loosely by DFT, which in a few left the potential's cell as it was.", "In our tests the cohesive energies of 22 transition metals missed by 0.4 eV per atom on average, and a compound carries its elements' errors in proportion.", "A label such as La1 counts that element's sites, in the structure's order.", "Our list of phases has no other structure of this formula, so none was compared.", "r²SCAN+rVV10 puts Cu's and Ag's filled d levels too high, so such a compound's gap is typically 0.6 to 1.1 eV too narrow, and can close."], "values": {"formation_energy_eV_per_atom": -1.515, "energy_above_hull_meV_per_atom": 43, "cohesive_energy_eV_per_atom": 4.75, "band_gap_eV": 0.88, "gap_is_direct": true, "least_direct_gap_eV": 0.88, "density_g_per_cm3": 6.11, "volume_Å3_per_atom": 24.33, "magnetic_order": "none", "dimensions_of_bonding": 3, "is_polar": true, "nearest_neighbours_Å": {"Cu–Se": 2.33, "Ga–Se": 2.38, "La–Se": 2.98}, "neighbours": {"La1": "8 Se at 3.07 to 3.25 Å and 2 Cu at 3.42 Å", "La2": "8 Se at 2.98 to 3.31 Å and 1 Cu at 3.30 Å", "Cu": "3 Se (1 at 2.33 and 2 at 2.34 Å) and 3 La (1 at 3.30 and 2 at 3.42 Å)", "Ga": "4 Se (1 at 2.38, 1 at 2.45 and 2 at 2.46 Å) [GaSe₄, with angles of 91, 108, 112 and 118°]", "Se1": "2 Ga at 2.46 Å (112° apart) and 2 La at 3.25 and 3.29 Å", "Se2": "2 Cu at 2.34 Å (122° apart) and 3 La (2 at 2.98 and 1 at 3.18 Å)", "Se3": "1 Ga at 2.38 Å and 3 La (2 at 3.08 and 1 at 3.31 Å)", "Se4": "1 Cu at 2.33 Å and 4 La (2 at 3.07 and 2 at 3.09 Å)", "Se5": "1 Ga at 2.45 Å and 4 La (2 at 3.13 and 2 at 3.17 Å)"}, "shortest_distances_of_other_pairs_Å": {"La–Ga": 3.88}, "lowest_mixture_of_other_formulas": [{"formula": "La2Se3", "space_group": "Pnma", "share_of_atoms": 0.556, "formation_energy_eV_per_atom": -2.356, "structure_is_by_analogy": true}, {"formula": "CuGaSe2", "space_group": "I-42d", "share_of_atoms": 0.444, "formation_energy_eV_per_atom": -0.561, "structure_is_from": "the Materials Project"}], "energy_above_that_mixture_meV_per_atom": 43}, "structure": {"cell": {"a": 4.085, "b": 17.989, "c": 11.919}, "sites": [["La", "4a", 0, 0.1174, 0], ["La", "4a", 0, 0.1323, 0.3838], ["Cu", "4a", 0, 0.2457, 0.6018], ["Ga", "4a", 0, 0.4259, 0.2312], ["Se", "4a", 0, 0.0434, 0.6251], ["Se", "4a", 0, 0.2933, 0.0264], ["Se", "4a", 0, 0.3136, 0.3373], ["Se", "4a", 0, 0.3614, 0.6894], ["Se", "4a", 0, 0.4992, 0.903]], "relaxed_in": "r²SCAN+rVV10", "before_relaxation": {"source": "a calculated one from the Alexandria database", "space_group": "Cmc2_1", "cell": {"a": 4.128, "b": 18.241, "c": 12.015}, "sites": [["La", "4a", 0, 0.1143, 0], ["La", "4a", 0, 0.1326, 0.3823], ["Cu", "4a", 0, 0.2514, 0.5888], ["Ga", "4a", 0, 0.4249, 0.2289], ["Se", "4a", 0, 0.0445, 0.6205], ["Se", "4a", 0, 0.2947, 0.0249], ["Se", "4a", 0, 0.3153, 0.3425], ["Se", "4a", 0, 0.3626, 0.6877], ["Se", "4a", 0, 0.4979, 0.9007]]}}, "notes_on_the_results": {"notes": ["DFT reaches this structure both by itself and after a learned potential has taken the relaxation's first steps. No distortion of lower symmetry was looked for, except any that an order of spins or orbitals brings, so the crystal may be unstable against one.", "Through its 8 Se, La1 shares faces with 3 La, edges with 3 La, 2 Cu and 2 Ga, and corners with 4 La and 2 Ga. Through its 8 Se, La2 shares faces with 3 La, edges with 3 La and 1 Cu, and corners with 4 La, 4 Cu and 5 Ga. Through its 3 Se, Cu shares edges with 3 La, and corners with 4 La and 2 Cu (Cu–Se–Cu 122°). Through its 4 Se, Ga shares edges with 2 La, and corners with 7 La and 2 Ga (Ga–Se–Ga 112°).", "The formation energy is relative to double hcp La, fcc Cu, α-Ga and trigonal Se.", "No moments survive from a start with parallel spins.", "The band gap is direct, at Γ."], "on_the_method": {"known_error": "On compounds with a large volume per atom in our tests, it missed measured formation enthalpies by 0.06 eV per atom and volumes by 1.7% on average. Its competing phases and elements may have used any of our builds. Put on one zero, their energies agreed within 0.13 meV per atom in nine of ten, but about one magnetic run in fifty ended in another state."}}, "run_times": {"relaxation_and_ground_state": ["The learned potential PET-MAD, first guess at the structure, which DFT may not use (18 atoms): 9 s on 4 vCPUs (AMD EPYC).", "r²SCAN+rVV10 single point, 2 runs (18 atoms, 24 k-points, spin-polarised): 35 to 37 s each on 4 vCPUs (AMD EPYC).", "r²SCAN+rVV10 single point, 3 runs (18 atoms): from 17 s (120 k-points) to 56 s (160 k-points) on 16 vCPUs, summing to 98 s.", "r²SCAN+rVV10 relaxation, 2 runs (18 atoms): 18 s (24 k-points, 8 steps) and 23 s (81 k-points, 6 steps) on 16 vCPUs (AMD EPYC).", "r²SCAN+rVV10 single point with band energies, 2 runs (18 atoms, 81 k-points): 15 s (bands at 4 k-points) and 33 s (bands at 86 k-points) on 16 vCPUs (AMD EPYC).", "Together these used 55 vCPU-minutes."]}}